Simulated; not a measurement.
{"series": "the step H in the O vacancy → the vacancy + H on a nearby anion, in a cell of charge +1, at the O vacancy of amorphous HfO₂ in a stack of amorphous HfO₂ on amorphous Al₂O₃, by its depth at interface 1, amorphous HfO₂ under amorphous Al₂O₃", "what_changes": "its depth, and with it the local bonds and strain, which differ from site to site", "about": "These values are gathered from the members' own records, and the series may have further members that aren't given here. A pair of members is compared in the methods that have both. The methods disagree on it if two put it in opposite orders, each by more than any stated margin, and it's otherwise too close to tell if one is within that margin. Signs are counted likewise. A percentage is null where the mean size is within the margin. Agreement between methods doesn't show that they're right.", "quantities": [{"quantity": "the barrier from the start, in eV", "methods_and_checks": ["Plane-wave PAW DFT, with waves that fade out about a cutoff of 510 eV and end at 561, the one k-point (¼, ¼, ¼) and 0.01 eV of Gaussian smearing. A learned potential proposed each route, and r²SCAN and HSE06 each relaxed its ends and its elastic band, unless a member's note says otherwise. The other hybrids are single points on HSE06's path, and the other functionals on r²SCAN's. Each member has its own lowest route, so the partner atoms can differ, as well as what the series changes. A route has a start and an end. Each is this route's own local minimum, with the reactants or the products side by side, and their lowest form can lie well under it. Against 10 measured activation energies of H₂'s reaction with dangling bonds and of the H's loss, with zero-point terms, HSE06 was 0.35 eV off on average (16% of their size). That missed our marks, but beat predicting no change between like cases. The others' mean misses were: HISS 0.36 eV (17%), r²SCAN 0.39 eV (18%). At the Si and Ge of a channel, its barriers counted from H₂ in the gas were on average 0.33 eV too low (21%), and its energies to free an H atom 0.48 eV too high (18%). Some of the measured barriers count from H₂ dissolved in the oxide, which could move that first error by 0.1 eV (6%) either way. Those are all in Si, SiGe, SiC or SiO₂, and no other material's, passivant's or step's energy was checked."], "members": [{"member": "at a depth of -0.1 Å (O221, which was bonded to two Hf and one Al)", "HSE06": 2.07, "HISS": 2.28, "r²SCAN": 2.15}, {"member": "at a depth of 0.9 Å (O66, which was bonded to two Hf and one Al)", "note": "In HSE06 and r²SCAN the program warned that an end may lie above its minimum, which would make the barrier from it too low. The two paths differ in whether Hf36–O184 changes, so some of the functionals' spread may come from that.", "HSE06": 2.53, "HISS": 2.69, "r²SCAN": 2.65}, {"member": "at a depth of 1.9 Å (O48, which was bonded to three Hf)", "HSE06": 3.2, "HISS": 3.4, "r²SCAN": 3.26}, {"member": "at a depth of 5.5 Å (O90, which was bonded to three Hf)", "HSE06": 3.04, "HISS": 3.29, "r²SCAN": 3.07}], "agreement": {"margin": 0.05, "all methods": {"on_each_member's_sign": {"agree": 4, "disagree": 0}, "on_each_pair's_order": {"agree": 6, "disagree": 0}}, "HISS against HSE06": {"on_each_member's_sign": {"agree": 4, "disagree": 0}, "on_each_pair's_order": {"agree": 6, "disagree": 0}, "mean_difference": 0.205, "mean_absolute_difference_as_percent_of_the_mean_size": 7.6, "mean_absolute_difference_in_changes_between_members_as_percent_of_their_mean_size": 7.2}, "r²SCAN against HSE06": {"on_each_member's_sign": {"agree": 4, "disagree": 0}, "on_each_pair's_order": {"agree": 6, "disagree": 0}, "mean_difference": 0.0725, "mean_absolute_difference_as_percent_of_the_mean_size": 2.7, "mean_absolute_difference_in_changes_between_members_as_percent_of_their_mean_size": 7.4}}}, {"quantity": "the reverse barrier, in eV", "methods_and_checks": ["Plane-wave PAW DFT, with waves that fade out about a cutoff of 510 eV and end at 561, the one k-point (¼, ¼, ¼) and 0.01 eV of Gaussian smearing. A learned potential proposed each route, and r²SCAN and HSE06 each relaxed its ends and its elastic band, unless a member's note says otherwise. The other hybrids are single points on HSE06's path, and the other functionals on r²SCAN's. Each member has its own lowest route, so the partner atoms can differ, as well as what the series changes. A route has a start and an end. Each is this route's own local minimum, with the reactants or the products side by side, and their lowest form can lie well under it. Against 10 measured activation energies of H₂'s reaction with dangling bonds and of the H's loss, with zero-point terms, HSE06 was 0.35 eV off on average (16% of their size). That missed our marks, but beat predicting no change between like cases. The others' mean misses were: HISS 0.36 eV (17%), r²SCAN 0.39 eV (18%). At the Si and Ge of a channel, its barriers counted from H₂ in the gas were on average 0.33 eV too low (21%), and its energies to free an H atom 0.48 eV too high (18%). Some of the measured barriers count from H₂ dissolved in the oxide, which could move that first error by 0.1 eV (6%) either way. Those are all in Si, SiGe, SiC or SiO₂, and no other material's, passivant's or step's energy was checked."], "members": [{"member": "at a depth of -0.1 Å (O221, which was bonded to two Hf and one Al)", "HSE06": 0.13, "HISS": 0.18, "r²SCAN": 0.05}, {"member": "at a depth of 0.9 Å (O66, which was bonded to two Hf and one Al)", "note": "In HSE06 and r²SCAN the program warned that an end may lie above its minimum, which would make the barrier from it too low. The two paths differ in whether Hf36–O184 changes, so some of the functionals' spread may come from that.", "HSE06": 0.5, "HISS": 0.48, "r²SCAN": 0.44}, {"member": "at a depth of 1.9 Å (O48, which was bonded to three Hf)", "HSE06": 0.44, "HISS": 0.56, "r²SCAN": 0.36}, {"member": "at a depth of 5.5 Å (O90, which was bonded to three Hf)", "HSE06": 1.03, "HISS": 1.14, "r²SCAN": 0.93}], "agreement": {"margin": 0.05, "all methods": {"on_each_member's_sign": {"agree": 3, "disagree": 0, "too_close_to_tell": 1}, "on_each_pair's_order": {"agree": 5, "disagree": 1}}, "HISS against HSE06": {"on_each_member's_sign": {"agree": 4, "disagree": 0}, "on_each_pair's_order": {"agree": 5, "disagree": 1}, "mean_difference": 0.065, "mean_absolute_difference_as_percent_of_the_mean_size": 14.3, "mean_absolute_difference_in_changes_between_members_as_percent_of_their_mean_size": 17.4}, "r²SCAN against HSE06": {"on_each_member's_sign": {"agree": 3, "disagree": 0, "too_close_to_tell": 1}, "on_each_pair's_order": {"agree": 6, "disagree": 0}, "mean_difference": -0.08, "mean_absolute_difference_as_percent_of_the_mean_size": 15.2, "mean_absolute_difference_in_changes_between_members_as_percent_of_their_mean_size": 4.3}}}, {"quantity": "the reaction energy, in eV", "methods_and_checks": ["Plane-wave PAW DFT, with waves that fade out about a cutoff of 510 eV and end at 561, the one k-point (¼, ¼, ¼) and 0.01 eV of Gaussian smearing. A learned potential proposed each route, and r²SCAN and HSE06 each relaxed its ends and its elastic band, unless a member's note says otherwise. The other hybrids are single points on HSE06's path, and the other functionals on r²SCAN's. Each member has its own lowest route, so the partner atoms can differ, as well as what the series changes. A route has a start and an end. Each is this route's own local minimum, with the reactants or the products side by side, and their lowest form can lie well under it. Against 10 measured activation energies of H₂'s reaction with dangling bonds and of the H's loss, with zero-point terms, HSE06 was 0.35 eV off on average (16% of their size). That missed our marks, but beat predicting no change between like cases. The others' mean misses were: HISS 0.36 eV (17%), r²SCAN 0.39 eV (18%). At the Si and Ge of a channel, its barriers counted from H₂ in the gas were on average 0.33 eV too low (21%), and its energies to free an H atom 0.48 eV too high (18%). Some of the measured barriers count from H₂ dissolved in the oxide, which could move that first error by 0.1 eV (6%) either way. Those are all in Si, SiGe, SiC or SiO₂, and no other material's, passivant's or step's energy was checked."], "members": [{"member": "at a depth of -0.1 Å (O221, which was bonded to two Hf and one Al)", "HSE06": 1.94, "HISS": 2.1, "r²SCAN": 2.1}, {"member": "at a depth of 0.9 Å (O66, which was bonded to two Hf and one Al)", "note": "In HSE06 and r²SCAN the program warned that an end may lie above its minimum, which would make the barrier from it too low. The two paths differ in whether Hf36–O184 changes, so some of the functionals' spread may come from that.", "HSE06": 2.03, "HISS": 2.21, "r²SCAN": 2.2}, {"member": "at a depth of 1.9 Å (O48, which was bonded to three Hf)", "HSE06": 2.76, "HISS": 2.84, "r²SCAN": 2.9}, {"member": "at a depth of 5.5 Å (O90, which was bonded to three Hf)", "HSE06": 2.01, "HISS": 2.15, "r²SCAN": 2.13}], "agreement": {"margin": 0.05, "all methods": {"on_each_member's_sign": {"agree": 4, "disagree": 0}, "on_each_pair's_order": {"agree": 4, "disagree": 0, "too_close_to_tell": 2}}, "HISS against HSE06": {"on_each_member's_sign": {"agree": 4, "disagree": 0}, "on_each_pair's_order": {"agree": 4, "disagree": 0, "too_close_to_tell": 2}, "mean_difference": 0.14, "mean_absolute_difference_as_percent_of_the_mean_size": 6.4, "mean_absolute_difference_in_changes_between_members_as_percent_of_their_mean_size": 12.9}, "r²SCAN against HSE06": {"on_each_member's_sign": {"agree": 4, "disagree": 0}, "on_each_pair's_order": {"agree": 4, "disagree": 0, "too_close_to_tell": 2}, "mean_difference": 0.148, "mean_absolute_difference_as_percent_of_the_mean_size": 6.8, "mean_absolute_difference_in_changes_between_members_as_percent_of_their_mean_size": 6.9}}}]}